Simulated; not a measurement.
{"material": "amorphous Pr₀.₇Al₀.₃O₁.₅ on Ge₇Sn", "family": "amorphous insulators on silicon, germanium and other cubic channels", "design": {"channel": "Ge7Sn", "host": "Pr", "guest": "Al", "share": 0.3, "nitrogen": 0}, "what": "one periodic stack of amorphous Pr₀.₇Al₀.₃O₁.₅ and Ge₇Sn(001), with two interfaces", "formula": "Al15Pr35Sn12Ge76O91", "method": "A stack is periodic, with two abrupt interfaces on Ge₇Sn(001), and has no native oxide, interlayer, hydrogen or fixed charge. The insulator has just enough extra anions to take the electrons of the faces' cut bonds. The channel is an unstrained, ordered cell of eight atoms, and not a random alloy. The insulator was melted and quenched between the faces by the learned potential PET-MAD, with every mass set to 25 u, under restraints that keep the channel whole, its back bonds free of anions, the anions apart and the film unpolarised. Then r²SCAN relaxed it for up to about eight steps at one k-point, with the channel's inner planes held, and lined up the two sides by the potentials at their atoms. The insulator's edges are medians over 6 cells of the glass alone, which PET-MAD quenched and r²SCAN relaxed. They are from PBE0 with 1/ε∞ of exact exchange, in one snapshot of PET-MAD's zero-point and 300 K vibrations. The channel's edges are HSE06's at r²SCAN's lattice, with the valence edge raised as spin–orbit coupling raises r²SCAN's. The code is our DFT code, but for the channel's lattice and spin–orbit shift and the glass's ε∞, which are VASP's.", "check_against_measurements": {"summary": "This method failed its check, against internal photoemission from one group on 12 channels and photoemission from seven groups on silicon. Between channels, a change in the insulator's conduction edge over the channel's valence edge was 0.68 eV off (root mean square), where 0.5 was allowed and predicting no change gives 0.70. A change of insulator was 0.69 eV off for electrons, against 0.64, and 0.87 for holes, against 0.92. Without silica, both were about twice as far off as predicting no change. Against internal photoemission, the conduction edges of insulators other than silica lay 0.5 eV too low on silicon, on average, and 0.5 eV too high on germanium. Barriers for holes were 0.7 eV too high on average, and Al₂O₃'s and HfO₂'s on silicon 0.9 to 2.3 eV too high. Nine of the alloy channels weren't compared, SiGe among them. The channel's gap, which the barrier for electrons subtracts, is unchecked, as are the density, the permittivity and the bonds.", "properties": {}}, "known_limit": "Where our DFT code holds a lanthanide's 4f shell in the core, it uses pslibrary's PAW files with an added f projector. That projector was set by agreement with VASP, so a repeat in VASP isn't wholly independent.", "caveats": ["The potential feels no long-range field, and it sets where the ions near the interface end up, and so the interface's dipole. Melting eight pairs again in r²SCAN moved their mean barriers by up to 0.7 eV, and the standard errors leave that out.", "A stack has a gap if r²SCAN gives it over 0.3 eV at its one k-point. The others are averaged in, and the mean is unsound if they are the majority.", "The learned potential treated Pr as La. DFT has Pr with its 4f shell in the core, so the edges leave out any 4f levels.", "By our own rule, a cell is partly crystallised if its cations' strongest Bragg peak is over half a perfect crystal's. Glassy ones have 0.15 to 0.4 of it, and some lie between.", "The hybrid's gaps of these glasses can miss those of real films by about 2 eV either way. Silica's is 9.9 eV against a measured 8.9 (Afanas'ev and Stesmans, 2000)."], "caution": "Some of these results are doubtful; see the notes after them.", "this_stack": {"electron_barrier_ev": 3.016, "hole_barrier_ev": 2.313, "r2scan_gap_at_one_k_point_ev": 0.524}, "mean_of_all_stacks": {"electron_barrier_ev": 3.337, "hole_barrier_ev": 1.992, "percent_with_a_gap": 80.0}, "partly_crystallised": false, "strongest_bragg_peak_of_the_cations": 0.223, "mean_atom_of_the_channel_faces": {"bonds_to_insulator_anions": 2.0, "bonds_to_insulator_cations": 0.0, "bonds_along_the_face": 0.0, "share_with_under_four_bonds": 0.0}, "largest_force_left_ev_angstrom": 0.097, "quench_ps": 14.1, "structure_from_learned_potential": {"lattice_angstrom": [[11.592, 0.0, 0.0], [0.0, 11.592, 0.0], [0.0, 0.0, 33.36]], "sites_fractional": [["Ge", 0.0378, 0.0029, 0.4422], ["Ge", 0.2325, 0.2225, 0.4366], ["Ge", 0.0339, 0.5172, 0.4363], ["Ge", 0.2457, 0.7451, 0.4387], ["Ge", 0.5382, 0.0038, 0.4366], ["Ge", 0.7336, 0.2394, 0.4348], ["Ge", 0.5277, 0.5275, 0.4487], ["Ge", 0.7468, 0.7201, 0.4464], ["Ge", 0.1324, 0.3691, 0.3943], ["Sn", 0.3832, 0.1136, 0.3931], ["Ge", 0.1339, 0.8739, 0.3926], ["Sn", 0.3902, 0.6239, 0.3955], ["Ge", 0.6191, 0.3835, 0.3972], ["Sn", 0.887, 0.1183, 0.3962], ["Ge", 0.6436, 0.8619, 0.3961], ["Sn", 0.8786, 0.6202, 0.3923], ["Ge", 0.0052, 0.2546, 0.3492], ["Ge", 0.2485, 0.9952, 0.3472], ["Ge", 0.0045, 0.757, 0.3484], ["Ge", 0.2517, 0.4971, 0.35], ["Ge", 0.5038, 0.2577, 0.3498], ["Ge", 0.7522, 0.9939, 0.3499], ["Ge", 0.5099, 0.7574, 0.3493], ["Ge", 0.7433, 0.4934, 0.3489], ["Ge", 0.125, 0.125, 0.3055], ["Ge", 0.375, 0.375, 0.3055], ["Ge", 0.125, 0.625, 0.3055], ["Ge", 0.375, 0.875, 0.3055], ["Ge", 0.625, 0.125, 0.3055], ["Ge", 0.875, 0.375, 0.3055], ["Ge", 0.625, 0.625, 0.3055], ["Ge", 0.875, 0.875, 0.3055], ["Ge", 0.0041, 0.9959, 0.2635], ["Ge", 0.2459, 0.2541, 0.2635], ["Ge", 0.0041, 0.4959, 0.2635], ["Ge", 0.2459, 0.7541, 0.2635], ["Ge", 0.5041, 0.9959, 0.2635], ["Ge", 0.7459, 0.2541, 0.2635], ["Ge", 0.5041, 0.4959, 0.2635], ["Ge", 0.7459, 0.7541, 0.2635], ["Ge", 0.125, 0.375, 0.2186], ["Sn", 0.375, 0.125, 0.2186], ["Ge", 0.125, 0.875, 0.2186], ["Sn", 0.375, 0.625, 0.2186], ["Ge", 0.625, 0.375, 0.2186], ["Sn", 0.875, 0.125, 0.2186], ["Ge", 0.625, 0.875, 0.2186], ["Sn", 0.875, 0.625, 0.2186], ["Ge", 0.0041, 0.2541, 0.1737], ["Ge", 0.2459, 0.9959, 0.1737], ["Ge", 0.0041, 0.7541, 0.1737], ["Ge", 0.2459, 0.4959, 0.1737], ["Ge", 0.5041, 0.2541, 0.1737], ["Ge", 0.7459, 0.9959, 0.1737], ["Ge", 0.5041, 0.7541, 0.1737], ["Ge", 0.7459, 0.4959, 0.1737], ["Ge", 0.125, 0.125, 0.1317], ["Ge", 0.375, 0.375, 0.1317], ["Ge", 0.125, 0.625, 0.1317], ["Ge", 0.375, 0.875, 0.1317], ["Ge", 0.625, 0.125, 0.1317], ["Ge", 0.875, 0.375, 0.1317], ["Ge", 0.625, 0.625, 0.1317], ["Ge", 0.875, 0.875, 0.1317], ["Ge", 0.9994, 0.0015, 0.0898], ["Ge", 0.2563, 0.247, 0.0884], ["Ge", 0.0145, 0.488, 0.0885], ["Ge", 0.2431, 0.7573, 0.0868], ["Ge", 0.5076, 0.9961, 0.0878], ["Ge", 0.7441, 0.2568, 0.0874], ["Ge", 0.497, 0.5024, 0.0877], ["Ge", 0.752, 0.7504, 0.0921], ["Ge", 0.1463, 0.3733, 0.043], ["Sn", 0.3871, 0.1261, 0.039], ["Ge", 0.1176, 0.8853, 0.0442], ["Sn", 0.3694, 0.6303, 0.0386], ["Ge", 0.6225, 0.3821, 0.0437], ["Sn", 0.8798, 0.1321, 0.0417], ["Ge", 0.6439, 0.8781, 0.0479], ["Sn", 0.8846, 0.6252, 0.0477], ["Ge", 0.0352, 0.2429, 0.9987], ["Ge", 0.2254, 0.0174, 0.9985], ["Ge", 0.9862, 0.7729, 0.001], ["Ge", 0.275, 0.4724, 0.9907], ["Ge", 0.5011, 0.2782, 0.9929], ["Ge", 0.7723, 0.9787, 0.9967], ["Ge", 0.5414, 0.7431, 0.0052], ["Ge", 0.7371, 0.5189, 0.0018], ["O", 0.8517, 0.8881, 0.8609], ["Al", 0.274, 0.8954, 0.6286], ["O", 0.0854, 0.8254, 0.8518], ["O", 0.7727, 0.2724, 0.4843], ["Pr", 0.8505, 0.1921, 0.9074], ["O", 0.4508, 0.4987, 0.4918], ["Pr", 0.3785, 0.8266, 0.9148], ["Pr", 0.704, 0.5988, 0.6695], ["Pr", 0.1538, 0.0374, 0.5354], ["O", 0.6104, 0.3647, 0.7776], ["O", 0.561, 0.8852, 0.8859], ["O", 0.5087, 0.3714, 0.6343], ["O", 0.8523, 0.9723, 0.6052], ["O", 0.2636, 0.3044, 0.871], ["Pr", 0.5613, 0.0825, 0.8988], ["Pr", 0.4317, 0.2018, 0.6025], ["Al", 0.4125, 0.709, 0.6182], ["O", 0.6599, 0.8629, 0.8061], ["O", 0.4041, 0.3924, 0.9744], ["Al", 0.1315, 0.0879, 0.6362], ["O", 0.9126, 0.7011, 0.8071], ["O", 0.6392, 0.6242, 0.4687], ["O", 0.8782, 0.356, 0.8773], ["O", 0.0895, 0.4298, 0.7143], ["Pr", 0.9899, 0.3649, 0.6584], ["O", 0.8458, 0.587, 0.7247], ["Pr", 0.4851, 0.2634, 0.7401], ["Pr", 0.0331, 0.0053, 0.8142], ["Pr", 0.1346, 0.8738, 0.7181], ["O", 0.8462, 0.9931, 0.785], ["O", 0.1362, 0.1361, 0.9778], ["Pr", 0.0386, 0.3358, 0.8378], ["Al", 0.4265, 0.4784, 0.66], ["O", 0.1999, 0.1345, 0.8172], ["Pr", 0.2736, 0.516, 0.8723], ["Al", 0.8981, 0.1167, 0.5999], ["O", 0.5015, 0.0919, 0.6707], ["O", 0.1911, 0.6623, 0.7113], ["O", 0.9254, 0.2519, 0.7314], ["O", 0.6206, 0.8587, 0.5568], ["O", 0.6147, 0.1229, 0.5944], ["O", 0.6721, 0.1766, 0.7244], ["O", 0.8211, 0.7475, 0.492], ["Al", 0.5716, 0.4563, 0.8163], ["O", 0.0996, 0.196, 0.6696], ["Pr", 0.5335, 0.7233, 0.8306], ["O", 0.6245, 0.4149, 0.8636], ["O", 0.2263, 0.3651, 0.7911], ["O", 0.5263, 0.2297, 0.5273], ["Pr", 0.8691, 0.0754, 0.7123], ["Pr", 0.6694, 0.1092, 0.5234], ["Pr", 0.3194, 0.5463, 0.7604], ["Al", 0.3571, 0.0624, 0.6835], ["O", 0.0521, 0.1138, 0.5917], ["O", 0.6581, 0.5809, 0.8039], ["Pr", 0.135, 0.2377, 0.7376], ["O", 0.7244, 0.0208, 0.9481], ["O", 0.5664, 0.2469, 0.9465], ["Al", 0.1976, 0.6186, 0.6599], ["O", 0.3368, 0.8081, 0.8463], ["Pr", 0.6452, 0.9365, 0.6211], ["O", 0.9228, 0.4389, 0.7942], ["Al", 0.2047, 0.7769, 0.8225], ["O", 0.0245, 0.9313, 0.4893], ["O", 0.5285, 0.8256, 0.9617], ["O", 0.4094, 0.6216, 0.9066], ["O", 0.3384, 0.0932, 0.5355], ["O", 0.2001, 0.4853, 0.9458], ["O", 0.4309, 0.4453, 0.7115], ["Pr", 0.3229, 0.512, 0.5439], ["O", 0.7823, 0.4104, 0.6702], ["O", 0.054, 0.0444, 0.7447], ["O", 0.655, 0.6478, 0.8866], ["O", 0.6414, 0.7131, 0.7174], ["O", 0.0758, 0.4935, 0.8734], ["Al", 0.0342, 0.5723, 0.5876], ["O", 0.2868, 0.0772, 0.6338], ["O", 0.331, 0.3209, 0.5592], ["O", 0.238, 0.9026, 0.575], ["O", 0.7479, 0.7415, 0.6234], ["Al", 0.5977, 0.0511, 0.7109], ["O", 0.4228, 0.2012, 0.8041], ["O", 0.261, 0.7969, 0.4884], ["Pr", 0.0338, 0.7199, 0.5082], ["O", 0.8683, 0.8607, 0.979], ["Pr", 0.0213, 0.5786, 0.755], ["O", 0.6953, 0.949, 0.6938], ["Pr", 0.7057, 0.3122, 0.6161], ["O", 0.9765, 0.5068, 0.4852], ["Pr", 0.805, 0.5362, 0.8482], ["Pr", 0.7175, 0.6817, 0.5534], ["Al", 0.294, 0.2594, 0.8213], ["Al", 0.7558, 0.9654, 0.8276], ["O", 0.2634, 0.9679, 0.9504], ["Pr", 0.2073, 0.1318, 0.9027], ["Pr", 0.8763, 0.3856, 0.5316], ["O", 0.1353, 0.1178, 0.4612], ["O", 0.7749, 0.4736, 0.9532], ["Pr", 0.991, 0.5181, 0.9343], ["O", 0.0521, 0.6925, 0.9643], ["O", 0.72, 0.0865, 0.8586], ["O", 0.1423, 0.5967, 0.5516], ["O", 0.5175, 0.9611, 0.4862], ["O", 0.9879, 0.4289, 0.59], ["O", 0.2693, 0.737, 0.6363], ["O", 0.3137, 0.9181, 0.6859], ["Pr", 0.4724, 0.8018, 0.713], ["O", 0.7375, 0.4728, 0.5699], ["O", 0.9322, 0.6796, 0.5692], ["Pr", 0.5696, 0.496, 0.9212], ["O", 0.3703, 0.0467, 0.8777], ["O", 0.4929, 0.995, 0.7442], ["O", 0.1906, 0.6326, 0.8078], ["O", 0.3122, 0.1575, 0.72], ["O", 0.2864, 0.5056, 0.6423], ["O", 0.9397, 0.8373, 0.703], ["O", 0.6409, 0.1179, 0.4486], ["Pr", 0.7287, 0.8028, 0.9175], ["Pr", 0.9435, 0.8097, 0.6317], ["O", 0.1343, 0.6345, 0.4505], ["O", 0.8296, 0.2035, 0.563], ["Pr", 0.4176, 0.8631, 0.5371], ["O", 0.4317, 0.6676, 0.5686], ["O", 0.6372, 0.6323, 0.9836], ["O", 0.2972, 0.2869, 0.4782], ["O", 0.9827, 0.2983, 0.9534], ["O", 0.0168, 0.1421, 0.8736], ["O", 0.4175, 0.7224, 0.7683], ["O", 0.1988, 0.8895, 0.7861], ["Pr", 0.7847, 0.3815, 0.7437], ["Al", 0.9454, 0.7666, 0.8542], ["Pr", 0.3698, 0.0028, 0.8044], ["O", 0.439, 0.8629, 0.6188], ["Pr", 0.7874, 0.7827, 0.7548], ["O", 0.1159, 0.9368, 0.6465], ["O", 0.4902, 0.6243, 0.6535], ["O", 0.8972, 0.673, 0.8923], ["Al", 0.3784, 0.2334, 0.518], ["O", 0.0573, 0.6149, 0.6382], ["O", 0.4291, 0.5088, 0.8205], ["O", 0.8617, 0.1909, 0.6441]]}, "structure_after_r2scan": {"lattice_angstrom": [[11.592, 0.0, 0.0], [0.0, 11.592, 0.0], [0.0, 0.0, 33.36]], "sites_fractional": [["Ge", 0.0371, 0.9982, 0.4408], ["Ge", 0.2277, 0.2201, 0.4362], ["Ge", 0.0272, 0.5112, 0.436], ["Ge", 0.2395, 0.7381, 0.4385], ["Ge", 0.5332, 0.0008, 0.4368], ["Ge", 0.7298, 0.2334, 0.4349], ["Ge", 0.5214, 0.5227, 0.4449], ["Ge", 0.7423, 0.7139, 0.4443], ["Ge", 0.1294, 0.3661, 0.3939], ["Sn", 0.3812, 0.1133, 0.3936], ["Ge", 0.1339, 0.8707, 0.3921], ["Sn", 0.3856, 0.6247, 0.3941], ["Ge", 0.6186, 0.3773, 0.3966], ["Sn", 0.8844, 0.1165, 0.3964], ["Ge", 0.6388, 0.8604, 0.3963], ["Sn", 0.8774, 0.6167, 0.3915], ["Ge", 0.0031, 0.2523, 0.3486], ["Ge", 0.2479, 0.9945, 0.3469], ["Ge", 0.0032, 0.7554, 0.348], ["Ge", 0.2489, 0.4954, 0.3494], ["Ge", 0.5022, 0.2556, 0.3491], ["Ge", 0.7497, 0.9918, 0.3497], ["Ge", 0.5083, 0.757, 0.3482], ["Ge", 0.7411, 0.4908, 0.3482], ["Ge", 0.125, 0.125, 0.3055], ["Ge", 0.375, 0.375, 0.3055], ["Ge", 0.125, 0.625, 0.3055], ["Ge", 0.375, 0.875, 0.3055], ["Ge", 0.625, 0.125, 0.3055], ["Ge", 0.875, 0.375, 0.3055], ["Ge", 0.625, 0.625, 0.3055], ["Ge", 0.875, 0.875, 0.3055], ["Ge", 0.0041, 0.9959, 0.2635], ["Ge", 0.2459, 0.2541, 0.2635], ["Ge", 0.0041, 0.4959, 0.2635], ["Ge", 0.2459, 0.7541, 0.2635], ["Ge", 0.5041, 0.9959, 0.2635], ["Ge", 0.7459, 0.2541, 0.2635], ["Ge", 0.5041, 0.4959, 0.2635], ["Ge", 0.7459, 0.7541, 0.2635], ["Ge", 0.125, 0.375, 0.2186], ["Sn", 0.375, 0.125, 0.2186], ["Ge", 0.125, 0.875, 0.2186], ["Sn", 0.375, 0.625, 0.2186], ["Ge", 0.625, 0.375, 0.2186], ["Sn", 0.875, 0.125, 0.2186], ["Ge", 0.625, 0.875, 0.2186], ["Sn", 0.875, 0.625, 0.2186], ["Ge", 0.0041, 0.2541, 0.1737], ["Ge", 0.2459, 0.9959, 0.1737], ["Ge", 0.0041, 0.7541, 0.1737], ["Ge", 0.2459, 0.4959, 0.1737], ["Ge", 0.5041, 0.2541, 0.1737], ["Ge", 0.7459, 0.9959, 0.1737], ["Ge", 0.5041, 0.7541, 0.1737], ["Ge", 0.7459, 0.4959, 0.1737], ["Ge", 0.125, 0.125, 0.1317], ["Ge", 0.375, 0.375, 0.1317], ["Ge", 0.125, 0.625, 0.1317], ["Ge", 0.375, 0.875, 0.1317], ["Ge", 0.625, 0.125, 0.1317], ["Ge", 0.875, 0.375, 0.1317], ["Ge", 0.625, 0.625, 0.1317], ["Ge", 0.875, 0.875, 0.1317], ["Ge", 0.9976, 0.0019, 0.0895], ["Ge", 0.2534, 0.2482, 0.0883], ["Ge", 0.0115, 0.4903, 0.0884], ["Ge", 0.24, 0.7587, 0.0866], ["Ge", 0.5049, 0.9982, 0.0878], ["Ge", 0.7427, 0.257, 0.0873], ["Ge", 0.4947, 0.503, 0.0875], ["Ge", 0.7494, 0.7523, 0.0921], ["Ge", 0.141, 0.3734, 0.0428], ["Sn", 0.3812, 0.1261, 0.0378], ["Ge", 0.1119, 0.8845, 0.0429], ["Sn", 0.3651, 0.6315, 0.0379], ["Ge", 0.6186, 0.3818, 0.0436], ["Sn", 0.8758, 0.1305, 0.0407], ["Ge", 0.6389, 0.8789, 0.0477], ["Sn", 0.8782, 0.6246, 0.0474], ["Ge", 0.0304, 0.2432, 0.9982], ["Ge", 0.2182, 0.0189, 0.9969], ["Ge", 0.9762, 0.771, 0.0003], ["Ge", 0.266, 0.4746, 0.9902], ["Ge", 0.4932, 0.2822, 0.9929], ["Ge", 0.7654, 0.9783, 0.9957], ["Ge", 0.5353, 0.7468, 0.0046], ["Ge", 0.7284, 0.5212, 0.0019], ["O", 0.8408, 0.8901, 0.8597], ["Al", 0.2593, 0.8937, 0.6284], ["O", 0.0727, 0.8284, 0.8496], ["O", 0.7645, 0.2688, 0.4842], ["Pr", 0.8404, 0.1945, 0.9065], ["O", 0.4368, 0.4986, 0.4864], ["Pr", 0.3751, 0.8339, 0.9125], ["Pr", 0.6877, 0.6031, 0.6691], ["Pr", 0.1424, 0.037, 0.5358], ["O", 0.5956, 0.3619, 0.7779], ["O", 0.5537, 0.89, 0.8849], ["O", 0.4918, 0.3663, 0.6349], ["O", 0.8363, 0.9737, 0.6041], ["O", 0.2497, 0.3067, 0.8698], ["Pr", 0.5522, 0.0875, 0.8974], ["Pr", 0.4151, 0.2007, 0.6021], ["Al", 0.3983, 0.7069, 0.6179], ["O", 0.6478, 0.8645, 0.8055], ["O", 0.3992, 0.3993, 0.9749], ["Al", 0.1158, 0.0892, 0.635], ["O", 0.8977, 0.7034, 0.8056], ["O", 0.6329, 0.6182, 0.4642], ["O", 0.8668, 0.3667, 0.8795], ["O", 0.0744, 0.4335, 0.7133], ["Pr", 0.967, 0.3652, 0.6593], ["O", 0.8295, 0.5899, 0.7243], ["Pr", 0.4723, 0.2618, 0.7387], ["Pr", 0.0204, 0.0052, 0.8128], ["Pr", 0.1178, 0.8783, 0.7169], ["O", 0.8331, 0.9942, 0.7837], ["O", 0.1317, 0.1393, 0.9759], ["Pr", 0.0247, 0.3383, 0.8374], ["Al", 0.4104, 0.4751, 0.6602], ["O", 0.1849, 0.1349, 0.8182], ["Pr", 0.2619, 0.5181, 0.8703], ["Al", 0.8816, 0.1181, 0.5991], ["O", 0.4851, 0.0926, 0.6708], ["O", 0.1742, 0.6663, 0.7123], ["O", 0.909, 0.26, 0.7288], ["O", 0.6082, 0.8613, 0.5559], ["O", 0.5986, 0.1237, 0.5943], ["O", 0.6554, 0.174, 0.7247], ["O", 0.8139, 0.7415, 0.4903], ["Al", 0.5556, 0.454, 0.8162], ["O", 0.0812, 0.1978, 0.6677], ["Pr", 0.5215, 0.7248, 0.8292], ["O", 0.6089, 0.4178, 0.864], ["O", 0.2048, 0.3645, 0.7901], ["O", 0.5123, 0.2374, 0.5264], ["Pr", 0.8512, 0.0799, 0.7128], ["Pr", 0.652, 0.1127, 0.5246], ["Pr", 0.3036, 0.5453, 0.7601], ["Al", 0.3404, 0.0637, 0.6829], ["O", 0.0364, 0.112, 0.59], ["O", 0.6409, 0.5788, 0.8031], ["Pr", 0.1186, 0.241, 0.7354], ["O", 0.7189, 0.0241, 0.9476], ["O", 0.5538, 0.2437, 0.9469], ["Al", 0.1817, 0.6195, 0.6609], ["O", 0.3264, 0.8145, 0.8443], ["Pr", 0.6327, 0.938, 0.6209], ["O", 0.9062, 0.4398, 0.7942], ["Al", 0.194, 0.7794, 0.8209], ["O", 0.0251, 0.9255, 0.4875], ["O", 0.5257, 0.8271, 0.9607], ["O", 0.3962, 0.6286, 0.9055], ["O", 0.3265, 0.0991, 0.5366], ["O", 0.1895, 0.4833, 0.9458], ["O", 0.4145, 0.442, 0.7118], ["Pr", 0.3121, 0.5167, 0.5403], ["O", 0.7609, 0.4133, 0.6702], ["O", 0.0393, 0.0496, 0.7439], ["O", 0.643, 0.6525, 0.8856], ["O", 0.625, 0.7204, 0.7162], ["O", 0.0652, 0.4962, 0.8719], ["Al", 0.0223, 0.5737, 0.5875], ["O", 0.2712, 0.0801, 0.6331], ["O", 0.3194, 0.3293, 0.5589], ["O", 0.2259, 0.9014, 0.5745], ["O", 0.7356, 0.7427, 0.6228], ["Al", 0.5822, 0.0482, 0.7103], ["O", 0.4056, 0.2032, 0.8022], ["O", 0.2594, 0.786, 0.4881], ["Pr", 0.0239, 0.7155, 0.5072], ["O", 0.8564, 0.858, 0.9781], ["Pr", 0.0059, 0.5795, 0.755], ["O", 0.6836, 0.9516, 0.6926], ["Pr", 0.688, 0.3143, 0.6157], ["O", 0.9661, 0.5025, 0.4844], ["Pr", 0.7896, 0.5384, 0.847], ["Pr", 0.7133, 0.6864, 0.5542], ["Al", 0.2781, 0.2614, 0.8198], ["Al", 0.7437, 0.9673, 0.8265], ["O", 0.2545, 0.9674, 0.9491], ["Pr", 0.1963, 0.1315, 0.8998], ["Pr", 0.8596, 0.3885, 0.5325], ["O", 0.131, 0.1142, 0.4599], ["O", 0.7652, 0.4777, 0.9534], ["Pr", 0.9769, 0.5138, 0.9318], ["O", 0.0362, 0.6882, 0.9633], ["O", 0.7112, 0.0898, 0.8576], ["O", 0.1298, 0.5953, 0.5509], ["O", 0.5072, 0.963, 0.4863], ["O", 0.9706, 0.432, 0.5904], ["O", 0.2562, 0.7361, 0.6366], ["O", 0.2967, 0.9194, 0.6846], ["Pr", 0.4518, 0.8, 0.7128], ["O", 0.72, 0.4776, 0.5692], ["O", 0.9218, 0.6817, 0.568], ["Pr", 0.5573, 0.5073, 0.9209], ["O", 0.3629, 0.0485, 0.8768], ["O", 0.4771, 0.989, 0.7434], ["O", 0.1778, 0.6336, 0.8086], ["O", 0.296, 0.1565, 0.7202], ["O", 0.27, 0.5057, 0.6444], ["O", 0.9238, 0.8402, 0.7023], ["O", 0.6397, 0.1106, 0.4483], ["Pr", 0.7226, 0.8083, 0.9153], ["Pr", 0.929, 0.8118, 0.6321], ["O", 0.1253, 0.6306, 0.4497], ["O", 0.8133, 0.2063, 0.5624], ["Pr", 0.4074, 0.8632, 0.5385], ["O", 0.417, 0.6681, 0.5678], ["O", 0.6261, 0.6316, 0.9842], ["O", 0.282, 0.2892, 0.4783], ["O", 0.971, 0.2995, 0.9542], ["O", 0.0031, 0.144, 0.8723], ["O", 0.4023, 0.7177, 0.7686], ["O", 0.1854, 0.8911, 0.7841], ["Pr", 0.7676, 0.3883, 0.7436], ["Al", 0.9337, 0.7671, 0.8525], ["Pr", 0.354, 0.0048, 0.8026], ["O", 0.4262, 0.8612, 0.6184], ["Pr", 0.7737, 0.7866, 0.7529], ["O", 0.1003, 0.9375, 0.6452], ["O", 0.4761, 0.6203, 0.6529], ["O", 0.8847, 0.674, 0.8907], ["Al", 0.3645, 0.2394, 0.5185], ["O", 0.0433, 0.6215, 0.6376], ["O", 0.4115, 0.5025, 0.8198], ["O", 0.8432, 0.192, 0.6432]]}, "definitions": "The barrier for holes is the channel's valence edge less the insulator's, and that for electrons is the insulator's conduction edge less the channel's. By our own rule, the glass's valence edge passes over one filled level for every 20 anions, which in oxides usually puts it 0.2 to 0.7 eV under the highest, and with nitrogen can put it further. Its conduction edge passes over up to as many empty levels that are spread over fewer than ten atoms.", "notes_on_the_results": {"caveats": ["The channel has next to no gap in this calculation, and any that the real one has would lower the barrier for electrons."]}, "run_times": ["r²SCAN and HSE06 on the channel's crystal in our DFT code (8 atoms): 55 s on 16 vCPUs (Intel Xeon).", "melt, quench and vibrations of the glass with PET-MAD, 6 runs (100 atoms): 1,704 to 2,248 s each on 4 vCPUs (AMD EPYC).", "r²SCAN relaxation of the glass in our DFT code, 6 runs (100 atoms): 174 to 504 s each on 16 vCPUs (AMD EPYC).", "levels of the glass in our DFT code, once with HSE06 and twice with dielectric-dependent PBE0, 6 runs (100 atoms): 369 to 970 s each on 16 vCPUs (AMD EPYC, Intel Xeon).", "melt and quench of the insulator on the channel with PET-MAD, 10 runs (229 atoms): 411 to 1,813 s each on 16 vCPUs (AMD EPYC, Intel Xeon).", "r²SCAN relaxation of the stack in our DFT code, 10 runs (229 atoms): 398 to 864 s each on 16 vCPUs (AMD EPYC, Intel Xeon)."]}